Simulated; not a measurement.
{"formula": "CaZn5", "space_group": "Pnma", "property": "electric field gradients and quadrupole couplings", "method": {"name": "r²SCAN", "program": "dft", "known_error": "In our tests on 74 crystals, 83 quadrupole couplings of various elements lay typically 10% from the measured ones, and within 25% four times in five, though small ones can be far off."}, "notes": ["The gradients are for atoms at rest. Vzz is the tensor's principal value of largest size. A coupling is the size of eQVzz/h, for the isotope's tabulated quadrupole moment Q (Stone, IAEA, INDC(NDS)-0833, 2021). A site's number counts its element's sites in the structure's order."], "caution": "Some of these results are doubtful; see the notes after them.", "values": {"sites": {"Ca": {"Vzz_1e21_V_per_m2": 2.09, "asymmetry": 0.07, "isotope": "43Ca", "quadrupole_coupling_size_MHz": 2.06, "highest_NQR_line_MHz": 0.442}, "Zn1": {"Vzz_1e21_V_per_m2": -2.28, "asymmetry": 0.08, "Vzz_axis": "at 26° to its shortest bond (to Zn)", "isotope": "67Zn", "quadrupole_coupling_size_MHz": 6.71, "highest_NQR_line_MHz": 2.01}, "Zn2": {"Vzz_1e21_V_per_m2": 4.78, "asymmetry": 0.39, "Vzz_axis": "at 69° to its shortest bond (to Zn)", "isotope": "67Zn", "quadrupole_coupling_size_MHz": 14.1, "highest_NQR_line_MHz": 4.12}, "Zn3": {"Vzz_1e21_V_per_m2": -4.34, "asymmetry": 0.55, "Vzz_axis": "at 20° to its shortest bond (to Zn)", "isotope": "67Zn", "quadrupole_coupling_size_MHz": 12.8, "highest_NQR_line_MHz": 3.65}, "Zn4": {"Vzz_1e21_V_per_m2": 2.16, "asymmetry": 0.6, "Vzz_axis": "at 66° to its shortest bond (to Zn)", "isotope": "67Zn", "quadrupole_coupling_size_MHz": 6.38, "highest_NQR_line_MHz": 1.8}}}, "structure": {"cell": {"a": 12.825, "b": 5.112, "c": 6.496}, "sites": [["Ca", "4c", 0.0913, 0.25, 0.1612], ["Zn", "4c", 0.2804, 0.25, 0.8637], ["Zn", "4c", 0.2975, 0.25, 0.4804], ["Zn", "4c", 0.4746, 0.25, 0.9036], ["Zn", "8d", 0.1389, 0.4994, 0.6717]], "relaxed_in": "r²SCAN", "starting_structure": "a guess, made by putting other elements into another crystal's structure, and relaxing or resizing it with learned potentials"}, "ground_state": {"method": "r²SCAN", "program": "dft", "energy_above_hull_meV_per_atom": 16, "magnetic_order": "none"}, "notes_on_the_results": {"notes": ["At Ca, a coarser mesh of k-points may change the gradient by up to a quarter, or by 0.04 × 10²¹ V/m² where it is small.", "The remaining notes are on the crystal's structure and ground state.", "The crystal lies 16 meV per atom above another structure of this formula, one from the Materials Project in space group P6/mmm."]}, "run_times": {"this_property": ["r²SCAN single point with electric field gradients, 2 runs (24 atoms): 12 s (210 k-points) and 72 s (448 k-points) on 16 vCPUs."]}}